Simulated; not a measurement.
{"formula": "Ti3Pd2Cu", "space_group": "Cmmm", "property": "electric field gradients and quadrupole couplings", "method": {"name": "r²SCAN", "program": "our DFT code", "known_error": "In our tests on 74 crystals, none a known magnet or with a U, 83 quadrupole couplings lay typically 10% from the measured ones, but small ones can be far off, and in four salts with nearly degenerate d orbitals Fe's Mössbauer splittings were mostly 1.6 to 3 times too large."}, "notes": ["The gradients are for atoms at rest. Vzz is the tensor's principal value of largest size. A coupling is the size of eQVzz/h, for the isotope's tabulated quadrupole moment Q (Stone, IAEA, INDC(NDS)-0833, 2021). A site's number counts its element's sites in the structure's order.", "The gradient at Pd is what is left of large parts that cancel. In our repeats of gradients over 0.3 × 10²¹ V/m² that passed our other checks, our DFT code's and VASP's sizes differed by over a quarter at 3 of 36 sites of Pd and 12 of 55 of Pt.", "The gradients are those of the magnetic state, whose order, uneven filling of the orbitals or slight distortion can give a site a gradient or an asymmetry that the structure's symmetry forbids. Where it makes a site's atoms differ, the largest is given. An NQR line leaves out the hyperfine field of that order, which would split it.", "The remaining notes are on the crystal's structure and ground state.", "r²SCAN can give a metal moments that are too large, or that the real one lacks, and can choose the wrong order."], "caution": "Some of these results are doubtful; see the notes after them.", "values": {"sites": {"Ti1": {"Vzz_1e21_V_per_m2": -0.14, "asymmetry": 0.08, "isotope": "49Ti", "quadrupole_coupling_size_MHz": 0.822, "highest_NQR_line_MHz": 0.176}, "Ti2": {"Vzz_1e21_V_per_m2": 0.44, "asymmetry": 0.38, "isotope": "49Ti", "quadrupole_coupling_size_MHz": 2.63, "highest_NQR_line_MHz": 0.556}, "Pd": {"Vzz_1e21_V_per_m2": -2.16, "asymmetry": 0.5, "isotope": "105Pd", "quadrupole_coupling_size_MHz": 34.5, "highest_NQR_line_MHz": 9.92}, "Cu": {"Vzz_1e21_V_per_m2": -2.06, "asymmetry": 0.43, "Vzz_axis": "along c", "isotope": "63Cu", "quadrupole_coupling_size_MHz": 10.9, "highest_NQR_line_MHz": 5.64}}}, "structure": {"cell": {"a": 3.923, "b": 11.841, "c": 3.876}, "sites": [["Ti", "2a", 0, 0, 0], ["Ti", "4i", 0, 0.336, 0], ["Pd", "4j", 0, 0.1638, 0.5], ["Cu", "2c", 0.5, 0, 0.5]], "relaxed_in": "r²SCAN", "starting_structure": "a calculated one from the Alexandria database"}, "ground_state": {"method": "r²SCAN", "program": "our DFT code", "energy_above_hull_meV_per_atom": 66, "magnetic_order": "antiferromagnetic"}, "notes_on_the_results": {"notes": ["By Löwdin's projections, Cu's d orbitals hold 9.67 electrons, and dxy + dx²−y² − (dxz + dyz)/2 − dz² is +0.02, with z along the axis of Vzz. These counts move charge from anions to cations, so they compare only between sites with like neighbours, and to about 0.03 electron. A positive imbalance makes Vzz more positive, but uneven p orbitals, which aren't counted, often outweigh it.", "At Ti1, Ti2 and Pd, a coarser mesh of k-points may change the gradient by up to a quarter, or by 0.04 × 10²¹ V/m² where it is small."]}, "run_times": {"this_property": ["Our DFT code, r²SCAN single point with electric field gradients, 2 runs (12 atoms, spin-polarised): 35 s (540 k-points) and 56 s (1,024 k-points) on 16 vCPUs (AMD EPYC).", "Our DFT code, r²SCAN single point (12 atoms, 768 k-points, spin-polarised): 46 s on 16 vCPUs (AMD EPYC).", "Together these used 37 vCPU-minutes."]}}